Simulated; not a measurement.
{"formula": "Ni9Zn2Sb", "space_group": "P4/mmm", "property": "magnetic ground state among collinear orders", "method": {"name": "r²SCAN", "program": "dft", "known_error": "On metals of V to Ni other than oxides and halides in our tests, it told rightly whether a magnet has a net moment or is an antiferromagnet in 82 of 96, made strong magnets' net moments 14% too large on average, and gave moments to 13 of 22 that have no magnetic order. Its competing phases and elements may have used any of our builds. Put on one zero, their energies agreed within 0.13 meV per atom in nine of ten, but about one magnetic run in fifty ended in another state."}, "notes": ["The moments are spins alone, and a site's is that within a sphere whose radius is about 0.4 of its atom's shortest bond.", "A label such as Ni2 counts that element's sites, in the structure's order.", "The values with spin–orbit coupling rest on a further run, with no atom moved and the spins started along c. All the others leave it out.", "Plain r²SCAN's moments in the antiferromagnetic metals that we tested were about right where the measured ones are large, but 1 to 2 μB too high where those are about 2 μB or less. Plain r²SCAN also gives moments, small or large, to many metals that have no magnetic order."], "caution": "Some of these results are doubtful; see the notes after them.", "structure": {"cell": {"a": 3.615, "c": 10.602}, "sites": [["Ni", "1a", 0, 0, 0], ["Ni", "2e", 0, 0.5, 0.5], ["Ni", "2g", 0, 0, 0.3375], ["Ni", "4i", 0, 0.5, 0.1772], ["Zn", "2h", 0.5, 0.5, 0.3399], ["Sb", "1c", 0.5, 0.5, 0]], "relaxed_in": "r²SCAN", "starting_structure": "a calculated one from the Alexandria database"}, "values": {"magnetic_order": "antiferromagnetic", "kind_of_order_is_decided_in_this_method": false, "net_moment_μB_per_formula_unit": 0.0, "site_moments_μB": {"Ni2": [0.54, -0.54], "Ni3": [0.58, -0.58], "Ni4": [0.33, -0.33]}, "with_spin_orbit": {"sizes_of_spin_moments_μB": {"Ni": {"from": 0.0, "to": 0.58}}}, "without_it_on_the_same_k_points": {"sizes_of_spin_moments_μB": {"Ni": {"from": 0.0, "to": 0.59}}}, "list_of_orders": [{"order": "the ground state's order (spins opposed in none of the Ni2–Ni3 pairs at 2.50 Å, none of the Ni3–Ni3 pairs at 3.45 Å, none of the Ni2–Ni2 pairs at 3.61 Å, all of the Ni4–Ni4 pairs at 3.76 Å and all of the Ni3–Ni3 pairs at 7.17 Å)", "energy_meV_per_magnetic_atom": -1.4}, {"order": "parallel spins", "energy_meV_per_magnetic_atom": 0}, {"order": "spins opposed in all of the Ni3–Ni3 pairs at 3.45 Å, all of the Ni4–Ni4 pairs at 3.76 Å and all of the Ni3–Ni3 pairs at 7.17 Å (0.5 μB on only 3/4 of the Ni)", "energy_meV_per_magnetic_atom": 14.5}]}, "ground_state": {"method": "r²SCAN", "program": "dft", "energy_above_hull_meV_per_atom": 21}, "notes_on_the_results": {"notes": ["By their coarse meshes of k-points, the list's energies can be several meV off.", "The magnetic order is undecided, since the lowest states are too close to rank with confidence. One of them has a net moment of 2.9 μB per formula unit, and the values are for another. Spins are parallel out to 3.61 Å, and opposed in all of the Ni4–Ni4 pairs at 3.76 Å and in none of the Ni2–Ni4 pairs at 4.27 Å.", "This is the lowest state found from 59 collinear starts. The list's distances and energies, per magnetic atom, are from rougher runs with fewer k-points, on the structure relaxed from parallel spins. With the two compared states relaxed and with the full k-points, this state lies 1.2 meV per magnetic atom below parallel spins. The list leaves out further states, from +32 up. The atoms that count as magnetic here are 8/9 of the Ni."]}}